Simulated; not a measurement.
{"material": "amorphous SiO₂/largely crystalline HfO₂ with an oxide layer of 75% Ga and 25% Ti", "family": "dipole layers between amorphous silica and largely crystalline hafnia", "design": {"dopant": "Ga", "codopant": "Ti", "share": 25}, "added_cations_1e14_per_cm2": {"Ga": 5.44, "Ti": 1.81}, "method": "Learned potentials made this structure. NEP89 quenched the two films, and PET-MAD relaxed them, and then, with every mass set to 25 u, melted the middle of the stack at 5000 K, held it at 3200 K for 4.5 ps, cooled it to 1400 K in 9 ps and then to 100 K, and relaxed it. r²SCAN at 500 eV (PAW, Γ point, dipole correction) then relaxed it for up to 12 steps, towards 0.12 eV/Å. Atoms tagged 0 stayed where the potentials put them, and those tagged 2 moved as one body. The undoped stacks' and crystalline oxides' values were calculated beforehand in the DFT code, with the same PAW files. A threshold shift is the vacuum step of a blank, which is the same stack with a layer of HfO₂, less this stack's.", "check_against_measurements": "This method missed its check: for six elements, differences between mean shifts were 0.32 V off, where 0.25 was allowed and predicting no change gives 0.44. That supports a large change's direction, and not its size. The other quantities are unchecked. No measured shift was compared for Ga. Measured with Ti alone, in other stacks: about +0.25 V for 1 nm of its oxide (Maeng et al., Applied Physics Letters 96, 082905, 2010).", "limits": "There is no silicon channel, gate metal or fixed charge, and the layer was put at the interface by hand. The potentials have no explicit long-range electrostatics. PET-MAD's energies favour large dipoles more than r²SCAN's do, so it probably exaggerates differences between layers. The slab's free faces can set its gap. The melt's height is fixed by an assumed volume for each oxide, which the added thickness mostly repeats.", "note": "This is one small glass. Its step scatters from glass to glass by 0.6 to 1.2 V, depending on the layer, so only the mean of many is a prediction. A state's shares are as the DFT code divides it among the atoms, and another division would give other shares.", "zero_of_the_shifts": "The blank only adds HfO₂ to HfO₂, which should shift nothing, yet its vacuum step lies 0.26 ± 0.05 V from that of the stack with no layer, for an unknown cause. So the zero of these shifts is unsure by about that much, and those from the blank were mostly more negative than the measured ones.", "threshold_shift_of_all_cells_V": {"mean": 0.077, "standard_error": 0.066, "cells": 128, "mean_from_the_stack_with_no_layer": 0.342}, "r2SCAN": {"vacuum_step_hafnia_less_silica_eV": -1.047, "slab_gap_eV": 2.703, "highest_filled_state_shares": {"Si": 0.0, "O": 0.95, "Hf": 0.05, "Ga": 0.0, "Ti": 0.0}, "lowest_empty_state_shares": {"Si": 0.0, "O": 0.21, "Hf": 0.01, "Ga": 0.03, "Ti": 0.75}, "threshold_shift_V": -0.497, "largest_force_left_eV_per_angstrom": 0.095, "dopants": {"Ga": {"effective_coordination_number": 3.77, "oxygen_bond_angstrom": 1.849, "share_of_its_oxygens_on_Si": 0.44, "share_of_its_oxygens_on_Hf": 0.33}, "Ti": {"effective_coordination_number": 3.91, "oxygen_bond_angstrom": 1.84, "share_of_its_oxygens_on_Si": 0.22, "share_of_its_oxygens_on_Hf": 0.56}}, "Si_O_Si_bridges": 43, "oxygens_on_one_Si": 10, "O_O_bonds": 0}, "structure_from_the_learned_potentials": {"cell_angstrom": [10.5, 10.5, 29.0], "elements": "Si O Si Si Si O O O O Si O O Si O O O O O Si O O Si O O Si Si O Si O Si O O O O Si O O Si O Si O O O Si Si O Si Si Si O Si O O O Si O O O O O O O O Si O O O O O Si O O Hf O Hf O O O O O O Hf O O O Hf Hf O Hf O O Hf Hf Hf O O Hf O Hf O O Hf Hf Hf O Hf O O O Hf O O Hf Hf Hf O O O O O O Hf O O Hf O O O O O O O O O O Hf O O Hf Hf O O O O O O Ga O Ga O O O Ti Ti O O O Ga O Ga Ga O O O Ga", "tags": "000010011100010000011100110110011101101110000110110000111001101111001000221212122212212122222111211121122122221122122121122111222221111112111111111111111111111111111", "positions_angstrom": [[8.664, 9.329, 6.429], [10.185, 8.838, 6.368], [7.684, 6.596, 6.282], [7.259, 2.282, 8.708], [7.877, 8.741, 11.822], [2.057, 10.131, 6.35], [5.978, 1.662, 7.914], [2.665, 5.481, 11.463], [4.307, 7.409, 12.274], [2.834, 2.388, 9.266], [9.453, 3.037, 5.435], [3.985, 9.291, 7.825], [4.941, 5.082, 6.455], [10.203, 0.079, 9.898], [10.035, 4.465, 7.684], [1.264, 8.725, 8.414], [8.048, 9.364, 7.949], [1.68, 3.224, 8.481], [7.469, 8.053, 8.748], [3.373, 1.93, 16.362], [3.562, 7.367, 9.77], [8.868, 9.391, 16.131], [6.226, 5.941, 5.939], [8.746, 0.332, 5.818], [5.285, 4.394, 9.382], [3.908, 6.395, 11.025], [8.416, 2.32, 7.592], [9.059, 0.846, 10.815], [4.172, 3.239, 9.484], [5.539, 1.998, 6.368], [4.389, 0.881, 6.098], [0.329, 6.136, 12.496], [0.184, 8.082, 10.698], [7.858, 1.422, 9.915], [3.386, 0.126, 7.139], [2.466, 1.932, 10.772], [0.49, 4.92, 10.134], [2.026, 5.938, 6.302], [8.353, 10.268, 11.785], [2.351, 0.647, 11.737], [6.76, 3.722, 9.297], [6.88, 1.986, 5.445], [7.811, 8.13, 5.68], [4.512, 8.522, 9.126], [0.859, 4.606, 8.598], [9.613, 2.019, 11.786], [0.204, 2.362, 12.959], [1.22, 8.806, 6.792], [1.121, 5.028, 11.624], [6.439, 8.721, 12.629], [9.922, 4.499, 6.055], [8.8, 5.603, 5.66], [1.813, 5.718, 7.903], [5.887, 7.891, 8.607], [0.013, 7.708, 12.274], [1.011, 3.68, 12.47], [5.803, 3.181, 17.927], [4.932, 5.23, 8.058], [3.539, 5.602, 5.837], [2.043, 9.884, 10.759], [3.71, 0.206, 12.62], [0.9, 5.006, 5.539], [4.883, 9.616, 10.256], [0.79, 9.334, 9.866], [7.806, 8.125, 10.323], [8.95, 7.898, 12.68], [4.967, 3.49, 6.144], [1.839, 7.519, 6.049], [1.945, 5.215, 16.057], [8.409, 1.913, 6.021], [7.998, 6.759, 7.896], [3.024, 1.074, 8.383], [6.243, 5.105, 22.039], [7.355, 3.355, 21.749], [4.798, 10.214, 19.425], [10.076, 10.352, 21.551], [1.294, 10.426, 17.818], [7.686, 1.606, 23.563], [8.278, 4.037, 18.603], [4.877, 1.602, 23.515], [10.075, 3.348, 21.547], [3.579, 10.352, 23.138], [3.434, 5.125, 19.894], [2.107, 10.351, 21.746], [7.357, 10.357, 21.749], [2.213, 8.584, 18.265], [0.992, 1.602, 22.028], [8.198, 4.656, 15.971], [0.993, 8.602, 22.031], [2.435, 8.603, 23.561], [2.434, 1.605, 23.554], [8.831, 3.352, 23.136], [0.993, 5.101, 22.029], [9.874, 3.288, 19.445], [8.781, 1.478, 19.502], [8.584, 10.462, 14.952], [6.244, 8.606, 22.037], [4.991, 7.951, 15.019], [6.77, 4.946, 17.6], [3.418, 8.652, 19.863], [4.827, 10.355, 21.555], [4.746, 6.896, 19.503], [2.019, 5.317, 18.445], [8.83, 10.354, 23.138], [7.688, 5.103, 23.565], [2.045, 1.756, 17.907], [10.129, 1.603, 23.507], [4.878, 5.104, 23.514], [2.105, 6.852, 21.747], [6.241, 1.605, 22.038], [5.527, 0.42, 15.107], [8.009, 2.014, 16.511], [3.58, 6.851, 23.139], [3.577, 3.352, 23.138], [10.224, 10.413, 19.286], [10.074, 6.851, 21.547], [4.877, 8.602, 23.51], [2.145, 8.02, 15.959], [2.434, 5.102, 23.56], [9.169, 9.983, 17.637], [5.924, 1.623, 19.957], [8.833, 6.852, 23.139], [7.687, 8.608, 23.564], [0.818, 1.675, 19.75], [4.525, 3.368, 19.512], [5.952, 5.102, 19.69], [4.826, 6.852, 21.554], [10.129, 5.1, 23.504], [4.826, 3.352, 21.555], [2.106, 3.354, 21.742], [10.129, 8.597, 23.507], [6.687, 5.707, 13.399], [0.771, 8.798, 19.79], [5.959, 8.568, 19.916], [4.002, 9.468, 17.609], [5.702, 8.652, 16.666], [0.667, 4.826, 19.802], [7.355, 6.856, 21.754], [7.196, 1.627, 18.304], [3.593, 3.895, 15.789], [3.057, 3.696, 17.899], [5.935, 6.852, 17.726], [6.282, 10.435, 17.918], [3.714, 2.859, 14.131], [2.425, 0.053, 15.021], [1.233, 1.071, 12.842], [4.723, 9.278, 11.987], [3.505, 1.498, 19.242], [1.25, 9.278, 14.771], [10.206, 8.518, 15.614], [0.715, 6.894, 17.779], [10.201, 2.614, 14.469], [3.852, 1.068, 14.678], [0.899, 6.819, 16.03], [5.43, 4.67, 15.858], [1.047, 8.558, 13.15], [7.059, 2.684, 13.925], [7.243, 1.211, 14.924], [0.238, 2.998, 17.472], [5.743, 7.158, 13.622], [9.412, 3.15, 16.041], [5.143, 5.415, 10.639], [7.612, 8.404, 16.236], [3.28, 6.826, 18.066], [6.876, 4.349, 14.544]]}, "structure_after_r2SCAN": {"cell_angstrom": [10.5, 10.5, 29.0], "elements": "Si O Si Si Si O O O O Si O O Si O O O O O Si O O Si O O Si Si O Si O Si O O O O Si O O Si O Si O O O Si Si O Si Si Si O Si O O O Si O O O O O O O O Si O O O O O Si O O Hf O Hf O O O O O O Hf O O O Hf Hf O Hf O O Hf Hf Hf O O Hf O Hf O O Hf Hf Hf O Hf O O O Hf O O Hf Hf Hf O O O O O O Hf O O Hf O O O O O O O O O O Hf O O Hf Hf O O O O O O Ga O Ga O O O Ti Ti O O O Ga O Ga Ga O O O Ga", "tags": "000010011100010000011100110110011101101110000110110000111001101111001000221212122212212122222111211121122122221122122121122111222221111112111111111111111111111111111", "positions_angstrom": [[8.664, 9.329, 6.429], [10.185, 8.838, 6.368], [7.684, 6.596, 6.282], [7.259, 2.282, 8.708], [7.881, 8.664, 11.818], [2.057, 10.131, 6.35], [5.978, 1.662, 7.914], [2.632, 5.417, 11.4], [4.29, 7.295, 12.244], [2.835, 2.38, 9.266], [9.453, 3.037, 5.435], [3.985, 9.291, 7.825], [4.941, 5.082, 6.455], [10.121, -0.058, 9.911], [10.035, 4.465, 7.684], [1.264, 8.725, 8.414], [8.048, 9.364, 7.949], [1.68, 3.224, 8.481], [7.469, 8.053, 8.748], [3.46, 1.536, 16.273], [3.551, 7.348, 9.736], [8.844, 8.933, 15.92], [6.226, 5.941, 5.939], [8.746, 0.332, 5.818], [5.286, 4.377, 9.37], [3.869, 6.344, 10.972], [8.416, 2.32, 7.592], [9.0, 0.76, 10.8], [4.176, 3.225, 9.471], [5.539, 1.998, 6.368], [4.389, 0.881, 6.098], [0.307, 6.019, 12.519], [0.207, 7.936, 10.64], [7.826, 1.377, 9.896], [3.386, 0.126, 7.139], [2.502, 1.874, 10.764], [0.446, 4.88, 10.128], [2.026, 5.938, 6.302], [8.252, 10.223, 11.792], [2.367, 0.561, 11.693], [6.767, 3.72, 9.288], [6.88, 1.986, 5.445], [7.811, 8.13, 5.68], [4.512, 8.522, 9.126], [0.859, 4.606, 8.598], [9.627, 1.933, 11.712], [0.216, 2.239, 12.886], [1.22, 8.806, 6.792], [1.097, 4.941, 11.608], [6.451, 8.524, 12.614], [9.922, 4.499, 6.055], [8.8, 5.603, 5.66], [1.813, 5.718, 7.903], [5.887, 7.891, 8.607], [0.029, 7.591, 12.219], [1.017, 3.578, 12.429], [5.697, 2.748, 17.752], [4.932, 5.23, 8.058], [3.539, 5.602, 5.837], [2.021, 9.827, 10.705], [3.688, 0.046, 12.58], [0.9, 5.006, 5.539], [4.891, 9.57, 10.288], [0.757, 9.251, 9.866], [7.837, 8.078, 10.309], [8.981, 7.829, 12.636], [4.967, 3.49, 6.144], [1.839, 7.519, 6.049], [1.912, 4.786, 15.869], [8.409, 1.913, 6.021], [7.998, 6.759, 7.896], [3.024, 1.074, 8.383], [6.17, 4.612, 21.871], [7.282, 2.862, 21.581], [4.768, 9.767, 19.262], [10.003, 9.86, 21.383], [1.227, 9.95, 17.636], [7.612, 1.113, 23.395], [8.176, 3.464, 18.46], [4.804, 1.11, 23.347], [10.002, 2.855, 21.379], [3.506, 9.86, 22.97], [3.353, 4.658, 19.743], [2.034, 9.859, 21.578], [7.284, 9.865, 21.581], [2.18, 8.133, 18.118], [0.918, 1.11, 21.86], [8.153, 4.273, 15.886], [0.92, 8.11, 21.863], [2.362, 8.111, 23.392], [2.361, 1.112, 23.386], [8.758, 2.86, 22.968], [0.92, 4.608, 21.861], [9.818, 2.778, 19.292], [8.727, 0.974, 19.32], [8.602, 10.068, 14.789], [6.171, 8.114, 21.869], [4.924, 7.584, 14.916], [6.707, 4.507, 17.476], [3.373, 8.204, 19.706], [4.754, 9.863, 21.387], [4.68, 6.44, 19.345], [1.926, 4.855, 18.315], [8.757, 9.862, 22.97], [7.614, 4.611, 23.397], [2.006, 1.267, 17.721], [10.056, 1.111, 23.339], [4.804, 4.611, 23.346], [2.032, 6.36, 21.579], [6.168, 1.113, 21.87], [5.529, 0.03, 14.915], [7.97, 1.585, 16.353], [3.506, 6.359, 22.971], [3.504, 2.86, 22.97], [10.157, 9.913, 19.101], [10.001, 6.359, 21.379], [4.804, 8.11, 23.342], [2.136, 7.598, 15.815], [2.361, 4.61, 23.392], [9.129, 9.455, 17.45], [5.856, 1.161, 19.787], [8.76, 6.36, 22.971], [7.614, 8.116, 23.396], [0.764, 1.183, 19.564], [4.435, 2.906, 19.352], [5.884, 4.631, 19.534], [4.753, 6.36, 21.386], [10.056, 4.608, 23.336], [4.753, 2.86, 21.387], [2.033, 2.862, 21.574], [10.056, 8.105, 23.339], [6.699, 5.426, 13.32], [0.715, 8.312, 19.613], [5.91, 8.105, 19.741], [3.969, 9.027, 17.462], [5.694, 8.231, 16.549], [0.574, 4.351, 19.652], [7.282, 6.364, 21.586], [7.134, 1.23, 18.15], [3.591, 3.496, 15.694], [2.95, 3.244, 17.768], [5.891, 6.418, 17.59], [6.253, 10.015, 17.753], [3.708, 2.496, 14.037], [2.343, -0.228, 14.992], [1.246, 0.968, 12.786], [4.747, 9.137, 12.002], [3.432, 1.028, 19.077], [1.271, 8.916, 14.727], [10.192, 8.067, 15.422], [0.636, 6.412, 17.58], [10.184, 2.434, 14.38], [3.84, 0.71, 14.593], [0.885, 6.373, 15.849], [5.425, 4.283, 15.723], [1.107, 8.452, 13.014], [7.068, 2.344, 13.793], [7.248, 0.819, 14.738], [0.194, 2.568, 17.34], [5.77, 6.892, 13.522], [9.345, 2.776, 15.958], [5.131, 5.39, 10.624], [7.566, 7.964, 15.961], [3.197, 6.361, 17.931], [6.87, 4.01, 14.407]]}, "run_times": ["melt and quench of 2 cells with the learned potential PET-MAD, 64 runs (165 atoms): 2,139 to 5,651 s each on 4 vCPUs (AMD EPYC, Intel Xeon).", "r²SCAN relaxation, 128 runs (165 atoms): 107 to 778 s each on 16 vCPUs (AMD EPYC, Intel Xeon).", "HSE06 single point, 4 runs (165 atoms): 545 to 797 s each on 16 vCPUs (AMD EPYC)."]}